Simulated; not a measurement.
{"formula": "ScNi", "space_group": "Pm-3m", "property": "relaxed structure and ground state", "method": {"name": "BEEF-vdW", "program": "VASP 6.6.1", "in_general": "The crystal is relaxed with density functional theory in VASP, a plane-wave PAW code, using BEEF-vdW, a nonlocal van der Waals functional that was trained on molecules, solids and surfaces, with spin. DFT starts from a learned potential's guess (PET-MAD or PET-OMat) where that lies near the starting structure, and from the starting structure too where the guess goes far. A few collinear magnetic orders are tried wherever a moment survives, and the relaxation keeps the starting symmetry unless such an order lowers it. All this is at 0 K, for perfectly ordered crystals, without zero-point energy, spin–orbit coupling or a Hubbard U. VASP gives the energies, forces and stresses, and our own optimiser moves the atoms and the cell, with the stress corrected for the finite cutoff."}, "values": {"volume_Å3_per_atom": 16.02, "density_g_per_cm3": 5.37, "formation_energy_eV_per_atom": -0.532, "band_gap_eV": 0.0, "magnetic_order": "none"}, "structure": {"cell": {"a": 3.176}, "sites": [["Sc", "1a", 0, 0, 0], ["Ni", "1b", 0.5, 0.5, 0.5]], "relaxed_in": "BEEF-vdW", "starting_structure": "a measured one from the Crystallography Open Database", "before_relaxation": {"space_group": "Pm-3m", "cell": {"a": 3.171}, "sites": [["Sc", "1a", 0, 0, 0], ["Ni", "1b", 0.5, 0.5, 0.5]]}}, "measured": ["Measured at an unlisted temperature: a = 3.171 Å (Transactions of the Metallurgical Society of AIME 224, 1082, 1962; COD 1523178). The relaxed volume is 0.5% larger."], "notes_on_the_results": {"notes": ["Relaxed ScNi: space group Pm-3m, 2 atoms in the primitive cell, 16.02 Å³ per atom, 5.37 g/cm³", "Neighbours: Sc has 8 Ni at 2.75 Å and 6 Sc at 3.18 Å. Ni has 8 Sc at 2.75 Å and 6 Ni at 3.18 Å.", "Formation energy: −0.532 eV per atom, from hcp Sc (space group P6_3/mmc, ferromagnetic in BEEF-vdW, unlike the real metal) and ferromagnetic fcc Ni (space group Fm-3m).", "Magnetism: no moments. No lower state came from starting with parallel or opposed spins.", "Band gap (BEEF-vdW): none, so it is a metal. The density of states at the Fermi level, averaged over about 0.1 eV, is 0.70 per eV per atom."]}, "run_times": {"this_calculation": ["VASP, BEEF-vdW single point, 9 runs (light settings): from 15 s (2 atoms, 1,372 k-points) to 1.7 min (4 atoms, 864 k-points, spin-polarised) on 16 vCPUs, summing to 5.6 min.", "The learned potential PET-OMat, finite-difference Hessian to precondition DFT's relaxation, 2 runs (2 atoms): 7 to 10 s each on 4 vCPUs (AMD EPYC).", "VASP, BEEF-vdW relaxation, 2 runs (2 atoms): 43 s (1,458 k-points, 2 steps) and 77 s (3,456 k-points, 3 steps) on 16 vCPUs.", "VASP, BEEF-vdW single point with band energies (2 atoms, 1,372 k-points, bands at 140 k-points): 30 s on 16 vCPUs (AMD EPYC).", "Together these used 2.2 vCPU-hours."]}}